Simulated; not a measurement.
{"material": "amorphous SiO₂/largely crystalline HfO₂ with an oxide layer of 50% In and 50% Mo", "family": "dipole layers between amorphous silica and largely crystalline hafnia", "design": {"dopant": "Mo", "codopant": "In", "share": 50}, "added_cations_1e14_per_cm2": {"In": 3.63, "Mo": 3.63}, "method": "Learned potentials made this structure. NEP89 quenched the two films, and PET-MAD relaxed them, and then, with every mass set to 25 u, melted the middle of the stack at 5000 K, held it at 3200 K for 4.5 ps, cooled it to 1400 K in 9 ps and then to 100 K, and relaxed it. r²SCAN at 500 eV (PAW, Γ point, dipole correction) then relaxed it for up to 12 steps, towards 0.12 eV/Å. Atoms tagged 0 stayed where the potentials put them, and those tagged 2 moved as one body. The undoped stacks' and crystalline oxides' values were calculated beforehand in the DFT code, with the same PAW files. A threshold shift is the vacuum step of a blank, which is the same stack with a layer of HfO₂, less this stack's.", "check_against_measurements": "This method missed its check: for six elements, differences between mean shifts were 0.32 V off, where 0.25 was allowed and predicting no change gives 0.44. That supports a large change's direction, and not its size. The other quantities are unchecked. No measured shift was compared for In. No measured shift was compared for Mo.", "limits": "There is no silicon channel, gate metal or fixed charge, and the layer was put at the interface by hand. The potentials have no explicit long-range electrostatics. PET-MAD's energies favour large dipoles more than r²SCAN's do, so it probably exaggerates differences between layers. The slab's free faces can set its gap. The melt's height is fixed by an assumed volume for each oxide, which the added thickness mostly repeats.", "note": "This is one small glass. Its step scatters from glass to glass by 0.6 to 1.2 V, depending on the layer, so only the mean of many is a prediction. A state's shares are as the DFT code divides it among the atoms, and another division would give other shares.", "zero_of_the_shifts": "The blank only adds HfO₂ to HfO₂, which should shift nothing, yet its vacuum step lies 0.26 ± 0.05 V from that of the stack with no layer, for an unknown cause. So the zero of these shifts is unsure by about that much, and those from the blank were mostly more negative than the measured ones. This layer's mean shift is negative from the blank and positive from the stack with no layer, so the calculation doesn't show which way it moves a threshold.", "threshold_shift_of_all_cells_V": {"mean": -0.236, "standard_error": 0.079, "cells": 126, "mean_from_the_stack_with_no_layer": 0.022}, "r2SCAN": {"vacuum_step_hafnia_less_silica_eV": -1.931, "slab_gap_eV": 2.051, "highest_filled_state_shares": {"O": 0.95, "Si": 0.04, "Hf": 0.0, "Mo": 0.0, "In": 0.01}, "lowest_empty_state_shares": {"O": 0.37, "Si": 0.0, "Hf": 0.03, "Mo": 0.59, "In": 0.0}, "threshold_shift_V": 0.077, "largest_force_left_eV_per_angstrom": 0.114, "dopants": {"In": {"effective_coordination_number": 4.55, "oxygen_bond_angstrom": 2.108, "share_of_its_oxygens_on_Si": 0.3, "share_of_its_oxygens_on_Hf": 0.7}, "Mo": {"effective_coordination_number": 4.03, "oxygen_bond_angstrom": 1.793, "share_of_its_oxygens_on_Si": 0.11, "share_of_its_oxygens_on_Hf": 0.67}}, "Si_O_Si_bridges": 44, "oxygens_on_one_Si": 8, "O_O_bonds": 0}, "structure_from_the_learned_potentials": {"cell_angstrom": [10.5, 10.5, 30.0], "elements": "O O O O O O O O O O Si O O Si O Si O Si Si Si O O Si O Si Si O O O O O O O O O Si Si Si Si O O O O Si Si Si Si O O O O O O Si O Si Si Si O Si Si O O O Si O O O O O O O Hf O O Hf O O O Hf Hf O Hf O Hf Hf Hf Hf O Hf O O Hf O O O Hf Hf Hf O O O O O O O O O O O O Hf Hf O Hf Hf O O O Hf O O Hf O O O O O Hf O O O O O O Hf O O Hf O O O O Hf O O Mo O O O O In O In O O O Mo In O Mo Mo O O O In O O O O", "tags": "00000010100110011001011100111000000101111111001101010010101110101011111111121122221111221121212211222221111222121122121111112121212212212211222211111111111111111111111111", "positions_angstrom": [[5.554, 1.892, 6.278], [6.562, 4.452, 5.77], [10.26, 9.547, 7.716], [0.335, 1.472, 8.834], [4.855, 10.169, 7.643], [3.696, 0.195, 5.302], [8.943, 2.023, 11.451], [0.95, 10.071, 5.389], [1.819, 8.155, 12.195], [6.982, 8.707, 7.744], [5.445, 3.518, 6.572], [2.019, 5.417, 12.296], [4.47, 1.082, 11.608], [2.313, 3.588, 6.206], [0.058, 5.784, 7.981], [3.455, 7.445, 9.628], [10.426, 3.931, 12.429], [0.138, 5.9, 6.367], [1.889, 1.726, 8.438], [2.793, 6.828, 12.347], [4.656, 7.613, 8.548], [2.344, 6.458, 8.995], [9.775, 7.264, 14.739], [7.997, 3.445, 9.372], [2.177, 0.62, 5.762], [10.296, 10.442, 9.044], [8.549, 6.013, 11.186], [2.078, 0.233, 11.796], [6.593, 1.49, 10.319], [8.821, 9.131, 5.685], [3.919, 3.954, 6.114], [5.776, 3.847, 8.162], [0.394, 7.495, 6.017], [2.238, 0.575, 7.37], [6.264, 9.827, 5.502], [5.827, 0.309, 11.11], [7.304, 8.705, 6.13], [2.965, 1.479, 11.269], [0.871, 5.871, 9.378], [10.051, 6.634, 13.257], [8.751, 0.54, 9.334], [6.323, 5.303, 10.369], [2.827, 8.922, 9.904], [1.334, 4.105, 11.654], [7.601, 5.665, 6.212], [6.919, 4.729, 8.966], [8.989, 3.138, 12.613], [3.426, 6.852, 13.834], [7.612, 5.646, 7.835], [3.861, 6.886, 11.116], [9.173, 5.46, 5.766], [0.674, 2.459, 16.325], [2.057, 3.175, 7.754], [10.387, 9.056, 6.173], [0.392, 9.611, 10.264], [5.102, 0.3, 6.158], [7.189, 5.414, 11.768], [5.566, 8.991, 8.508], [1.04, 4.409, 10.082], [1.766, 9.338, 11.066], [8.121, 1.908, 10.029], [7.103, 7.134, 5.675], [6.578, 6.411, 12.952], [1.957, 2.213, 5.34], [9.628, 7.094, 11.698], [1.336, 4.87, 5.856], [5.667, 9.546, 10.038], [8.928, 8.507, 11.842], [2.337, 2.849, 11.878], [0.24, 6.877, 10.502], [2.893, 1.606, 9.663], [6.482, 10.295, 12.465], [8.704, 9.734, 18.013], [10.405, 9.819, 16.828], [8.17, 7.161, 21.004], [1.316, 7.263, 23.166], [3.01, 1.828, 19.149], [6.423, 1.859, 18.642], [8.316, 5.898, 24.641], [10.067, 4.598, 24.27], [4.819, 2.014, 23.169], [4.819, 5.895, 24.638], [6.516, 1.044, 20.51], [4.699, 1.886, 21.125], [9.242, 3.118, 19.009], [2.505, 6.81, 15.646], [6.565, 9.847, 24.268], [6.569, 4.602, 24.268], [8.366, 1.957, 20.953], [5.03, 8.803, 16.445], [6.565, 8.374, 22.876], [9.459, 1.161, 18.685], [1.316, 2.012, 23.17], [5.207, 4.319, 20.514], [1.315, 8.703, 24.691], [8.314, 0.645, 24.645], [6.071, 8.482, 19.473], [9.933, 7.343, 20.087], [10.064, 9.849, 24.269], [3.067, 3.124, 22.884], [10.067, 3.124, 22.882], [8.313, 8.704, 24.688], [4.82, 3.454, 24.695], [4.391, 8.322, 18.377], [7.935, 4.556, 19.536], [2.7, 5.247, 19.597], [2.988, 3.531, 17.183], [4.813, 0.645, 24.64], [10.067, 8.374, 22.878], [3.066, 8.375, 22.878], [0.8, 3.225, 18.796], [8.316, 7.262, 23.163], [3.011, 7.411, 19.727], [6.301, 2.902, 15.978], [4.816, 7.263, 23.164], [3.068, 4.598, 24.271], [1.4, 1.611, 21.094], [1.317, 5.894, 24.639], [3.006, 8.861, 15.809], [6.544, 5.597, 20.568], [8.944, 7.673, 18.166], [9.417, 6.031, 15.776], [8.193, 5.85, 17.67], [1.26, 7.19, 20.916], [8.317, 3.455, 24.695], [7.546, 9.941, 19.807], [10.064, 5.846, 22.683], [4.469, 6.68, 16.192], [8.317, 2.012, 23.17], [5.064, 10.049, 20.363], [1.316, 3.452, 24.698], [3.059, 0.596, 22.684], [8.872, 3.864, 17.235], [3.066, 5.847, 22.684], [10.062, 0.596, 22.685], [3.168, 0.414, 20.603], [4.816, 8.703, 24.692], [6.564, 0.597, 22.684], [1.415, 5.156, 18.069], [2.405, 9.298, 19.949], [1.313, 0.644, 24.643], [6.568, 5.846, 22.681], [6.569, 3.125, 22.881], [3.065, 9.85, 24.269], [5.87, 8.184, 14.725], [9.062, 2.723, 14.166], [6.404, 1.466, 16.833], [4.964, 4.684, 14.301], [0.772, 7.899, 15.204], [7.607, 4.02, 12.456], [1.027, 0.182, 14.424], [7.405, 8.72, 13.224], [4.918, 7.215, 20.805], [3.376, 3.553, 20.521], [6.572, 6.554, 18.753], [10.071, 9.272, 19.666], [6.911, 5.729, 15.955], [1.952, 2.203, 17.526], [9.987, 3.997, 15.393], [8.678, 8.404, 14.835], [1.328, 9.797, 15.796], [5.675, 6.136, 14.759], [1.378, 5.173, 16.002], [7.965, 0.688, 16.556], [10.154, 5.629, 18.867], [10.14, 0.552, 20.61], [5.067, 0.364, 16.303], [2.358, 0.54, 16.887], [6.725, 9.066, 17.568], [2.111, 7.026, 17.838]]}, "structure_after_r2SCAN": {"cell_angstrom": [10.5, 10.5, 30.0], "elements": "O O O O O O O O O O Si O O Si O Si O Si Si Si O O Si O Si Si O O O O O O O O O Si Si Si Si O O O O Si Si Si Si O O O O O O Si O Si Si Si O Si Si O O O Si O O O O O O O Hf O O Hf O O O Hf Hf O Hf O Hf Hf Hf Hf O Hf O O Hf O O O Hf Hf Hf O O O O O O O O O O O O Hf Hf O Hf Hf O O O Hf O O Hf O O O O O Hf O O O O O O Hf O O Hf O O O O Hf O O Mo O O O O In O In O O O Mo In O Mo Mo O O O In O O O O", "tags": "00000010100110011001011100111000000101111111001101010010101110101011111111121122221111221121212211222221111222121122121111112121212212212211222211111111111111111111111111", "positions_angstrom": [[5.554, 1.892, 6.278], [6.562, 4.452, 5.77], [10.26, 9.547, 7.716], [0.335, 1.472, 8.834], [4.855, 10.169, 7.643], [3.696, 0.195, 5.302], [9.035, 2.043, 11.356], [0.95, 10.071, 5.389], [1.903, 8.155, 12.156], [6.982, 8.707, 7.744], [5.445, 3.518, 6.572], [2.047, 5.425, 12.3], [4.525, 1.125, 11.593], [2.313, 3.588, 6.206], [0.058, 5.784, 7.981], [3.433, 7.41, 9.553], [10.49, 3.922, 12.494], [0.138, 5.9, 6.367], [1.889, 1.726, 8.438], [2.858, 6.816, 12.26], [4.656, 7.613, 8.548], [2.381, 6.377, 8.908], [9.909, 7.278, 14.569], [8.013, 3.459, 9.346], [2.177, 0.62, 5.762], [10.296, 10.442, 9.044], [8.632, 5.958, 11.02], [2.17, 0.21, 11.742], [6.629, 1.516, 10.308], [8.821, 9.131, 5.685], [3.919, 3.954, 6.114], [5.776, 3.847, 8.162], [0.394, 7.495, 6.017], [2.238, 0.575, 7.37], [6.264, 9.827, 5.502], [5.867, 0.331, 11.088], [7.304, 8.705, 6.13], [3.017, 1.49, 11.245], [0.909, 5.841, 9.335], [10.093, 6.667, 13.076], [8.747, 0.537, 9.293], [6.323, 5.3, 10.358], [2.788, 8.877, 9.816], [1.375, 4.106, 11.659], [7.601, 5.665, 6.212], [6.919, 4.729, 8.966], [9.03, 3.1, 12.561], [3.616, 6.834, 13.68], [7.612, 5.646, 7.835], [3.878, 6.84, 11.013], [9.173, 5.46, 5.766], [0.949, 2.436, 15.977], [2.057, 3.175, 7.754], [10.387, 9.056, 6.173], [0.398, 9.643, 10.283], [5.102, 0.3, 6.158], [7.281, 5.406, 11.676], [5.566, 8.991, 8.508], [1.036, 4.404, 10.101], [1.799, 9.331, 11.019], [8.149, 1.919, 9.973], [7.103, 7.134, 5.675], [6.713, 6.436, 12.834], [1.957, 2.213, 5.34], [9.65, 7.101, 11.535], [1.336, 4.87, 5.856], [5.676, 9.561, 10.035], [8.9, 8.491, 11.648], [2.368, 2.844, 11.879], [0.329, 6.913, 10.42], [2.912, 1.623, 9.649], [6.544, 10.324, 12.434], [8.885, 9.665, 17.701], [10.631, 9.733, 16.617], [8.369, 7.088, 20.694], [1.544, 7.172, 22.847], [3.257, 1.755, 18.816], [6.678, 1.803, 18.335], [8.544, 5.806, 24.323], [10.294, 4.507, 23.952], [5.047, 1.922, 22.85], [5.047, 5.803, 24.319], [6.748, 0.966, 20.193], [4.938, 1.809, 20.808], [9.446, 3.044, 18.712], [2.654, 6.776, 15.451], [6.792, 9.755, 23.949], [6.797, 4.51, 23.95], [8.592, 1.883, 20.648], [5.176, 8.795, 16.238], [6.793, 8.283, 22.557], [9.653, 1.09, 18.362], [1.543, 1.921, 22.851], [5.391, 4.244, 20.186], [1.543, 8.612, 24.372], [8.542, 0.554, 24.326], [6.302, 8.403, 19.215], [10.137, 7.285, 19.794], [10.292, 9.757, 23.95], [3.295, 3.032, 22.566], [10.294, 3.033, 22.564], [8.541, 8.612, 24.369], [5.048, 3.363, 24.376], [4.59, 8.238, 18.144], [8.118, 4.459, 19.232], [2.885, 5.169, 19.333], [3.201, 3.545, 16.906], [5.041, 0.553, 24.322], [10.294, 8.282, 22.56], [3.294, 8.284, 22.56], [1.01, 3.13, 18.483], [8.544, 7.171, 22.845], [3.227, 7.326, 19.472], [6.525, 2.82, 15.641], [5.043, 7.171, 22.845], [3.295, 4.507, 23.952], [1.634, 1.554, 20.771], [1.545, 5.802, 24.32], [3.172, 8.81, 15.572], [6.749, 5.496, 20.261], [9.116, 7.604, 17.905], [9.573, 6.006, 15.561], [8.372, 5.771, 17.39], [1.466, 7.119, 20.622], [8.545, 3.364, 24.376], [7.777, 9.856, 19.532], [10.292, 5.754, 22.364], [4.618, 6.612, 16.016], [8.544, 1.92, 22.852], [5.293, 9.984, 20.062], [1.544, 3.36, 24.379], [3.287, 0.505, 22.365], [9.12, 3.799, 16.953], [3.294, 5.756, 22.366], [10.29, 0.504, 22.366], [3.4, 0.341, 20.28], [5.044, 8.611, 24.373], [6.791, 0.505, 22.366], [1.594, 5.09, 17.82], [2.627, 9.217, 19.696], [1.541, 0.552, 24.324], [6.796, 5.755, 22.362], [6.797, 3.034, 22.562], [3.293, 9.758, 23.95], [6.01, 8.14, 14.567], [9.078, 2.636, 14.092], [6.624, 1.403, 16.524], [5.113, 4.632, 14.064], [0.936, 7.862, 14.98], [7.689, 4.029, 12.396], [1.14, 0.158, 14.201], [7.508, 8.741, 13.132], [5.138, 7.134, 20.541], [3.58, 3.45, 20.193], [6.76, 6.477, 18.472], [10.283, 9.206, 19.365], [7.06, 5.643, 15.745], [2.186, 2.186, 17.212], [10.214, 3.969, 15.1], [8.84, 8.44, 14.724], [1.524, 9.78, 15.559], [5.791, 6.075, 14.591], [1.529, 5.15, 15.753], [8.159, 0.586, 16.219], [10.348, 5.547, 18.628], [10.375, 0.494, 20.281], [5.244, 0.333, 16.034], [2.573, 0.489, 16.613], [6.897, 9.026, 17.318], [2.285, 6.964, 17.61]]}, "run_times": ["melt and quench of 2 cells with the learned potential PET-MAD, 64 runs (170 atoms): 1,964 to 9,350 s each on 4 vCPUs (AMD EPYC, Intel Xeon).", "r²SCAN relaxation, 128 runs (170 atoms): 116 to 1,309 s each on 16 vCPUs (AMD EPYC, Intel Xeon).", "HSE06 single point, 4 runs (170 atoms): 805 to 995 s each on 16 vCPUs (Intel Xeon)."]}